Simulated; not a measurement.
{"formula": "MnGe2I6", "space_group": "P-31m", "property": "magnetic ground state among collinear orders", "method": {"name": "r²SCAN+U+rVV10 (U = 1.7 eV on Mn)", "program": "dft", "known_error": "On oxides and halides with a U in our tests, it told rightly whether a magnet has a net moment or is an antiferromagnet in 158 of 184, missed measured ordered moments by 0.3 μB on average, and gave an order to 10 of 11 that really have none. Its competing phases and elements may have used any of our builds. Put on one zero, their energies agreed within 0.13 meV per atom in nine of ten, but about one magnetic run in fifty ended in another state."}, "notes": ["The moments are spins alone, and a site's is that within a sphere whose radius is about 0.4 of its atom's shortest bond.", "The values with spin–orbit coupling rest on a further run, with no atom moved and the spins started along c. All the others leave it out.", "In our tests on five chlorides and bromides, the gap in r²SCAN with a U was up to 1.5 eV too narrow.", "With spin–orbit coupling a gap in r²SCAN+U+rVV10 is usually too narrow, so it needn't be nearer the real one than the gap without."], "caution": "Some of these results are doubtful; see the notes after them.", "structure": {"cell": {"a": 7.283, "c": 6.867}, "sites": [["Mn", "1a", 0, 0, 0], ["Ge", "2c", "1/3", "2/3", 0], ["I", "6k", 0.3257, 0, 0.2493]], "relaxed_in": "r²SCAN+U+rVV10 (U = 1.7 eV on Mn)", "starting_structure": "a calculated one from the Alexandria database"}, "values": {"magnetic_order": "antiferromagnetic", "kind_of_order_is_decided_in_this_method": true, "net_moment_μB_per_formula_unit": 0.0, "site_moments_μB": {"Mn": [4.62, -4.62]}, "with_spin_orbit": {"sizes_of_spin_moments_μB": {"Mn": 4.62}}, "without_it_on_the_same_k_points": {"sizes_of_spin_moments_μB": {"Mn": 4.62}}, "list_of_orders": [{"order": "the ground state's order (spins opposed in all of the Mn–Mn pairs at 6.87 Å and none at 7.28 Å)", "energy_meV_per_magnetic_atom": -0.8}, {"order": "spins opposed in none of the Mn–Mn pairs at 6.87 Å and 2/3 at 7.28 Å", "energy_meV_per_magnetic_atom": -0.8}, {"order": "spins opposed in all of the Mn–Mn pairs at 6.87 Å and 2/3 at 7.28 Å", "energy_meV_per_magnetic_atom": -0.8}, {"order": "parallel spins", "energy_meV_per_magnetic_atom": 0}]}, "ground_state": {"method": "r²SCAN+U+rVV10", "program": "dft", "energy_above_hull_meV_per_atom": 1}, "notes_on_the_results": {"notes": ["By their coarse meshes of k-points, the list's energies can be several meV off.", "The lowest orders that were compared lie within 1 meV per magnetic atom of each other, so in this method the crystal would order only below about 10 K, if at all, unless other pairs of spins couple more strongly.", "Spins are opposed in all of the Mn–Mn pairs at 6.87 Å and in none at 7.28 Å. The spins form alternating (001) layers, 6.9 Å apart. With its spins parallel, the net moment is 5.00 μB per formula unit, which counts the spin outside the spheres too.", "This is the lowest state found from eight collinear starts. The list's distances and energies, per Mn, are from rougher runs with fewer k-points, on the structure relaxed from parallel spins. With the full k-points, and relaxed only where that promised a gain, this state lies 0.6 meV per Mn below parallel spins. Relaxing this order promised next to no gain, so its structure is the one to which the parallel start relaxed.", "The ground state's band edges weren't searched for again with spin–orbit coupling, so its gap with that may be too wide."]}}